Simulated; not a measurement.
{"reaction": "AlMe2(OMe) → AlHMe2 + HCHO", "what": "β-Hydride elimination from OMe in methoxodimethylaluminium, in the gas", "ligands": {"Me": "methyl", "OMe": "methoxo"}, "about": "Each species is calculated as one uncharged molecule in vacuum, in its lowest form found, whatever its form in a real solid, liquid or vapour. Molecules are chosen to fill series, and some have never been made.", "series": ["β-Hydride elimination from OMe in MMe2(OMe), in the gas", "β-Hydride elimination from X in AlMe2X, in the gas", "β-Hydride elimination from OMe in Al(OMe)Z2, in the gas"], "method": {"program": "The DFT code, in Gaussian basis sets, with all electrons and scalar relativity (X2C).", "structures": "Shapes, conformers and spins were searched with the learned potential OrbMol-v2. The lowest few of each spin were then relaxed in PBE0-D3(BJ), which also gave the harmonic vibrations. That used x2c-TZVPPall on C and H, and the energies' basis on other atoms.", "energies": "Single points on those structures, each with a search for lower electronic states, in x2c-TZVPPall (quadruple zeta from K on) with added diffuse functions, and with no counterpoise correction. Open shells are unrestricted, and so is a singlet where that lowers it. Each species has the spin that is lowest in ωB97M-V, which is the main method. ωB97M(2) is a double hybrid.", "CCSD(T)": "On restricted Hartree–Fock orbitals, in x2c-TZVPPall, plus MP2's change on going to x2c-QZVPPall with added diffuse functions. Hf to Hg instead have cc-pwCVTZ-PP and cc-pwCVQZ-PP, with core potentials. The valence is correlated, with any shells just under it, and the rest is frozen. It isn't extrapolated to a complete basis.", "thermal_terms": "An ideal gas at 1 bar, of rigid rotors with PBE0-D3(BJ)'s unscaled harmonic vibrations. The entropy of modes under about 100 cm⁻¹ is damped by Grimme's formula. Only one conformer counts, so entropies and free energies of floppy molecules are rough. All the methods share these terms, and the spin–orbit shift.", "charges_and_bond_orders": "Intrinsic charges and spin populations come from the DFT code's own form of intrinsic atomic orbitals, and bond orders are Wiberg–Mayer indices in similar orbitals.", "spin_orbit_coupling": "Only degenerate radicals' first-order lowering is counted, from their PBE0 orbitals, or for a free atom from the DFT code's built-in PBE atom."}, "check_against_measurements": "This kind of step is unchecked, as the check had no such case. On 16 measured enthalpies of reductive elimination (of H2, CH4, SiH4 or a halogen, mostly from groups 13 and 14), ωB97M-V is off by a mean of 11 kJ/mol (3.7%), and passes the marks that were set beforehand.", "check_of_the_search": "Of 139 random reactions that were searched again, with 2.5 times the effort and other random starts, 0 of 263 species and 2 of 32 saddles came out over 4 kJ/mol lower. The largest fall in a barrier was 41 kJ/mol (13%). The reaction enthalpies moved by a mean of 0.1 kJ/mol (0.04%). That leaves out 1 whose repeat hadn't ended.", "products_less_reactants": {"enthalpy_at_298_K_kJ_per_mol": {"ωB97M-V": 226.0, "PBE0-D3(BJ)": 231.9, "r²SCAN-D4": 234.1, "ωB97M(2)": 223.1, "CCSD(T)": 224.9}, "agreement": "The 5 values agree on its sign. They span 11 kJ/mol, or 5% of ωB97M-V's.", "its_parts_kJ_per_mol": {"ωB97M-V electronic energy": 248.1, "spin–orbit shift": 0.0, "PBE0-D3(BJ) zero-point energy": -24.6, "heating to 298 K": 2.4}, "PBE0-D3(BJ)_entropy_at_298_K_J_per_mol_K": 144, "ωB97M-V_Gibbs_energy_at_1_bar_kJ_per_mol": {"298 K": 183, "500 K": 153, "700 K": 122}, "D3(BJ)_dispersion's_part_of_PBE0's_value_kJ_per_mol": 5.7}, "barrier": {"path": "One step, in the reactant's spin, in which a hydrogen moves from the ligand's β carbon to the centre, through a four-membered ring. No other mechanism was searched, and one may be faster.", "search": "It's the lowest found in 16 tries with the learned potential OrbMol-v2, refined in PBE0-D3(BJ). Only the potential's own saddle, which lies close by, was followed downhill to both sides.", "check_against_measurements": "This reaction counts as unchecked, as the check had too few cases like it. A check on 9 measured activation energies (of β-hydride elimination from alkyls of B, Al and Ga, and of the decay of SiH4, Si2H6 and GeH4) missed its marks, as only 5 gave a saddle in PBE0. With ωB97M-V added for such saddles, 9 of the same cases give one, and ωB97M-V is off by a mean of 10 kJ/mol (6.3%), and most on Si2H6, whose saddle lies under its products. Its changes between like molecules are 83% off, and too few are clear for a verdict.", "notes": ["In enthalpy the saddle lies below the separate products, so parting those takes more than this barrier."], "from_the_separate_reactants_to_the_saddle_without_tunnelling": {"enthalpy_at_298_K_kJ_per_mol": {"ωB97M-V": 189.1, "PBE0-D3(BJ)": 190.0, "r²SCAN-D4": 183.3, "ωB97M(2)": 189.4, "CCSD(T)": 191.3}, "agreement": "The 5 values agree on its sign. They span 8 kJ/mol, or 4% of ωB97M-V's.", "its_parts_kJ_per_mol": {"ωB97M-V electronic energy": 206.7, "spin–orbit shift": 0.0, "PBE0-D3(BJ) zero-point energy": -15.7, "heating to 298 K": -1.8}, "PBE0-D3(BJ)_entropy_at_298_K_J_per_mol_K": -13, "ωB97M-V_Gibbs_energy_at_1_bar_kJ_per_mol": {"298 K": 193, "500 K": 194, "700 K": 195}, "D3(BJ)_dispersion's_part_of_PBE0's_value_kJ_per_mol": -1.8}, "saddle_in_PBE0-D3(BJ)": {"imaginary_wavenumber_cm⁻¹": 324, "breaking": [{"bond": "C–H", "length_Å": 2.317, "order": 0.08}, {"bond": "Al–O", "length_Å": 2.044, "order": 0.31}], "forming": [{"bond": "Al–H", "length_Å": 1.645, "order": 0.75}], "moving_hydrogen's_intrinsic_charge_e": -0.28, "centre's_intrinsic_charge_e": 0.99, "atoms_Å": "Al 0.000 0.000 0.000; C -1.504 -0.170 -1.245; H -2.015 -1.134 -1.161; H -1.169 -0.082 -2.283; H -2.250 0.612 -1.079; C 0.905 1.684 0.425; H 1.508 2.020 -0.423; H 1.574 1.585 1.283; H 0.183 2.473 0.650; C -0.473 -1.632 1.892; O -0.782 -0.447 1.835; H 0.963 -1.330 0.098; H 0.073 -2.023 2.762; H -0.795 -2.356 1.134"}}, "rates": {"method": "Transition-state theory for this one path, with no tunnelling or recrossing. It's capped where the step or its reverse would outrun the collisions of hard spheres 5 Å across. It's the forward rate alone, in the high-pressure limit, so a small molecule at a reactor's pressure can be far slower, and a surface far faster. The rates aren't checked against measurements, and an error of 10 kJ/mol changes one 8-fold at 300 °C. The methods share their entropies, whose error can be tenfold too, and isn't in the spread.", "200 °C": {"log10_of_the_rate_per_s": {"ωB97M-V": -8.4, "PBE0-D3(BJ)": -8.5, "r²SCAN-D4": -8.3, "ωB97M(2)": -8.4, "CCSD(T)": -8.7}, "spread_across_methods_in_powers_of_ten": 0.4, "in_ωB97M-V": {"set_by": "the saddle", "ΔH_kJ_per_mol": 189, "log10_of_the_prefactor_of_exp(−ΔH/RT)_per_s": 12.5}}, "300 °C": {"log10_of_the_rate_per_s": {"ωB97M-V": -4.6, "PBE0-D3(BJ)": -4.7, "r²SCAN-D4": -4.1, "ωB97M(2)": -4.7, "CCSD(T)": -4.8}, "spread_across_methods_in_powers_of_ten": 0.7, "in_ωB97M-V": {"set_by": "the saddle", "ΔH_kJ_per_mol": 189, "log10_of_the_prefactor_of_exp(−ΔH/RT)_per_s": 12.6}}, "400 °C": {"log10_of_the_rate_per_s": {"ωB97M-V": -1.9, "PBE0-D3(BJ)": -2.0, "r²SCAN-D4": -1.5, "ωB97M(2)": -2.0, "CCSD(T)": -2.1}, "spread_across_methods_in_powers_of_ten": 0.6, "in_ωB97M-V": {"set_by": "the saddle", "ΔH_kJ_per_mol": 189, "log10_of_the_prefactor_of_exp(−ΔH/RT)_per_s": 12.7}}}, "species": [{"species": "AlMe2(OMe)", "name": "methoxodimethylaluminium", "formula": "C3H9AlO", "spin": "singlet", "starts_relaxed": {"by the learned potential": 24, "by DFT, until clearly higher": 1}, "in_PBE0-D3(BJ)": {"bonds_to_the_centre": [{"ligand": "Me", "count": 2, "distances_Å": {"Al–C": 1.944}, "bond_order": 0.83, "relaxed_force_constant_N_per_m": 237, "ligand's_intrinsic_charge_e": -0.38}, {"ligand": "OMe", "count": 1, "distances_Å": {"Al–O": 1.696}, "bond_order": 0.81, "relaxed_force_constant_N_per_m": 389, "ligand's_intrinsic_charge_e": -0.49}], "angles_degrees": {"C–Al–C": [125], "C–Al–O": [116, 119]}, "centre's_charge_e": {"intrinsic": 1.27, "Bader": 2.36}, "dipole_moment_D": 0.92, "highest_filled_level_eV": -7.52, "orbital_gap_eV": 7.09, "zero_point_energy_kJ_per_mol": 296.3, "entropy_at_298_K_J_per_mol_K": 391, "strongest_harmonic_infrared_bands_[cm⁻¹,km/mol]": [[722, 129], [786, 166], [1173, 117], [1227, 180], [2994, 89]], "atoms_Å": "Al 0.000 0.000 0.000; C -1.422 0.202 -1.310; H -2.176 -0.582 -1.221; H -1.022 0.168 -2.329; H -1.923 1.169 -1.208; C 1.491 1.240 0.220; H 2.348 0.927 -0.385; H 1.839 1.296 1.255; H 1.230 2.252 -0.102; C 0.733 -1.866 2.010; O -0.082 -1.376 0.989; H 1.596 -1.219 2.213; H 0.161 -1.962 2.939; H 1.113 -2.859 1.750"}}, {"species": "AlHMe2", "name": "hydridodimethylaluminium (DMAH)", "formula": "C2H7Al", "spin": "singlet", "starts_relaxed": {"by the learned potential": 16, "by DFT, until clearly higher": 1}, "in_PBE0-D3(BJ)": {"bonds_to_the_centre": [{"ligand": "H", "count": 1, "distances_Å": {"Al–H": 1.593}, "bond_order": 0.9, "relaxed_force_constant_N_per_m": 203, "ligand's_intrinsic_charge_e": -0.25}, {"ligand": "Me", "count": 2, "distances_Å": {"Al–C": 1.953}, "bond_order": 0.84, "relaxed_force_constant_N_per_m": 229, "ligand's_intrinsic_charge_e": -0.39}], "angles_degrees": {"C–Al–C": [121], "C–Al–H": [119, 120]}, "centre's_charge_e": {"intrinsic": 1.03, "Bader": 2.27}, "dipole_moment_D": 0.67, "highest_filled_level_eV": -7.76, "orbital_gap_eV": 6.87, "zero_point_energy_kJ_per_mol": 201.6, "entropy_at_298_K_J_per_mol_K": 316, "strongest_harmonic_infrared_bands_[cm⁻¹,km/mol]": [[710, 130], [740, 80], [776, 264], [1216, 54], [1884, 245]], "atoms_Å": "Al 0.000 0.000 0.000; H -1.112 -0.915 -0.681; C -0.494 1.126 1.518; H -1.527 1.475 1.458; H 0.158 1.996 1.629; H -0.413 0.551 2.447; C 1.837 -0.031 -0.665; H 2.546 -0.225 0.146; H 2.001 -0.779 -1.443; H 2.112 0.944 -1.080"}}, {"species": "HCHO", "name": "formaldehyde", "formula": "CH2O", "smiles": "C=O", "spin": "singlet"}], "run_times": ["search over shapes, conformers and spins, with the learned potential OrbMol-v2, 3 runs (4 to 14 atoms): 12 to 75 s each on 4 vCPUs (AMD EPYC, Intel Xeon).", "PBE0-D3(BJ) relaxations and vibrations, in the DFT code, 3 runs (4 to 14 atoms): 8 to 105 s each on 4 vCPUs (AMD EPYC).", "single points in four functionals, with PBE0's charges and bond orders, in the DFT code, 4 runs (4 to 14 atoms): 11 to 74 s each on 4 vCPUs (AMD EPYC).", "CCSD(T) in a triple-zeta basis, and MP2 in a quadruple-zeta one, in the DFT code, 2 runs (14 atoms): 38 to 40 s each on 16 vCPUs (AMD EPYC).", "CCSD(T) in a triple-zeta basis, and MP2 in a quadruple-zeta one, in the DFT code (10 atoms): 8 s on 8 vCPUs (AMD EPYC).", "CCSD(T) in a triple-zeta basis, and MP2 in a quadruple-zeta one, in the DFT code (4 atoms): 4 s on 4 vCPUs (AMD EPYC).", "search for the saddle point, with the learned potential OrbMol-v2 (14 atoms): 220 s on 4 vCPUs (AMD EPYC).", "PBE0-D3(BJ) saddle search and vibrations, in the DFT code (14 atoms): 65 s on 4 vCPUs (AMD EPYC)."]}